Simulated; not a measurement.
{"formula": "Ba3Al(BO3)3", "space_group": "R-3", "property": "point defect", "of": {"defect": "Ba vacancy"}, "method": {"name": "r²SCAN supercell at one k-point, searched from several starting structures in PBEsol, corrected for its size, and set against HSE06's band edges", "program": "VASP 6.6.1, with our DFT code for the band edges and the permittivity, and pydefect 0.10.1 for the correction", "known_error": "This sort of defect wasn't checked systematically, but donors' levels deeper than 0.1 eV were 0.4 eV from measured ones on average, and anion vacancies' 0.6 eV, and localised holes were up to 0.8 eV too deep; formation energies were 0.5 eV off for Schottky and Frenkel pairs, nearly all in halides, and a like calculation of neutral oxygen vacancies was 0.8 eV off."}, "notes": ["Charges from +4 to −2 were calculated, in a supercell of 128 atoms whose images lie 12.6 Å apart. There, at one mean-value k-point, away from Γ, VASP relaxed 66 defect structures with PBEsol, and then, with r²SCAN, the best at each charge that the defect held. A relaxation stops, often at its first step in the second functional, once it is predicted to gain under 4 meV more in the first or 8 meV in the second, and that gain is counted. One that runs out of steps may have up to 50 meV left. The size correction (after Kumagai and Oba) uses a static permittivity of 10.1 to 10.5 by axis.", "The remaining notes are on the crystal's structure and ground state.", "The gap in r²SCAN is typically 20 to 30% too narrow, by our tests."], "caution": "Some of these results are doubtful; see the notes after them.", "structure": {"cell": {"a": 12.593, "c": 9.005}, "sites": [["Ba", "18f", 0.0377, 0.4717, 0.3012], ["Al", "3a", 0, 0, 0], ["Al", "3b", 0, 0, 0.5], ["B", "18f", 0.051, 0.173, 0.2333], ["O", "18f", 0.0153, 0.2562, 0.1935], ["O", "18f", 0.0268, 0.8914, 0.1315], ["O", "18f", 0.044, 0.1422, 0.3821]], "relaxed_in": "r²SCAN", "starting_structure": "a guess, made by putting other elements into another crystal's structure, and relaxing or resizing it with learned potentials"}, "values": {"host_band_gap_eV": 6.34, "stable_charges": null, "transition_levels": [{"charges": "0/-1", "above_valence_band_eV": null, "below_conduction_band_eV": null}, {"charges": "-1/-2", "above_valence_band_eV": 1.9, "below_conduction_band_eV": 4.44, "kind": "hole localised at the defect"}], "formation_energy_with_fermi_level_at_valence_band_top_eV": {"+3": 2.59, "+1": 3.23, "0": null, "-1": 4.41, "-2": 6.31}, "formation_energy_with_fermi_level_in_mid_gap_eV": -0.03, "growth_for_these_energies": {"favours_the_defect": "most", "chemical_potentials_from_elements_at_0_K_eV": {"Ba": -5.39}, "in_equilibrium_with": ["O₂ gas at 1000 K and 1 bar", "solid Ba₃(BO₃)₂ from our own calculations", "solid BaB₂O₄ from our own calculations"]}, "opposite_growth": {"chemical_potentials_from_elements_at_0_K_eV": {"Ba": -2.04}, "in_equilibrium_with": ["solid Ba₃(BO₃)₂ from our own calculations", "solid BaB₂O₄ from our own calculations", "solid BaB₆ from the Materials Project"], "adds_to_formation_energy_eV": 3.35}, "unpaired_electrons": {"-1": 1, "-2": 0}, "capture_of_a_carrier": {"charge_before": -1, "captures": "electron", "zero_phonon_line_eV": 4.44, "relaxation_energy_eV": 1.19, "mean_phonon_energy_meV": 90, "huang_rhys_factor": 13.2, "classical_barrier_to_nonradiative_capture_eV": 2.23, "emission_peak_if_radiative_eV": 3.25, "emission_width_at_300_K_eV": 0.79}}, "ground_state": {"method": "r²SCAN", "program": "our DFT code", "energy_above_hull_meV_per_atom": 2, "magnetic_order": "none"}, "notes_on_the_results": {"notes": ["Aligned by the mean electrostatic potential, HSE06's valence-band top lies 0.86 eV below r²SCAN's, and its conduction-band bottom 0.23 eV above r²SCAN's, whose gap is 5.25 eV with the supercell's settings. Unless it is said below, a deep level stays put while those edges move, so its depth changes by that edge's shift.", "The level (0/−1) isn't given: a further hole may well be held like the one before it, but this method can't show how deeply. At the level (−1/−2) the hole is localised on a single O (one with 1 Al, 1 B and 1 Ba neighbours). Its energy is taken from the orbital that it empties, in the distorted cell with that orbital filled, since r²SCAN would spread it out, and moves with the valence-band top from r²SCAN to HSE06.", "At a charge of −2, its 9 nearest O (at first 2.72 to 2.96 Å away) move about 0.1 Å outwards, and its 3 nearest B (at first 3.00 to 3.18 Å away) move by under 0.05 Å on average. At a charge of +1, with one unpaired electron and 85% of the atoms' spin on two O, one O atom nearby moves 2.2 Å, and then has 1 O at 1.35 Å. At a charge of +3, with one unpaired electron and 86% of the atoms' spin on two O, one O atom nearby moves 2.3 Å, and then has 1 O at 1.34 Å, and 4 atoms have between them formed 2 O–O bonds of 1.34 to 1.53 Å. At a charge of −1 the defect has the localised hole. 72% of its orbital is on one O, with 22% in all on two more O nearby. The first O's bond to B, of 1.38 Å, lengthens by 0.03 Å, its bond to Al, of 1.89 Å, lengthens by 0.16 Å, and its bond to Ba, of 2.92 Å, lengthens by 0.20 Å.", "These energies put the crystal 2 meV per atom above its competing phases of other formulas, which is within the functional's error, so it is taken as level with them, which narrows the chemical potentials' range or fixes them.", "At a charge of −1 the defect can capture an electron from the conduction-band bottom, which frees 4.44 eV. The atoms then move, by 2.7 amu^½ Å in mass-weighted distance, and give 1.19 eV to phonons, so the emission peaks at 3.25 eV. Of that relaxation, 0.34 eV is the correction for the cell's size, mostly for the ions' polarisation beyond it. The motion and its forces are only those within the cell. By the forces that set off that motion, the phonons' mean energy is 90 meV, and so the Huang–Rhys factor is 13. That makes the band 0.77 eV wide at half its height in the cold, and 0.79 eV at 300 K. The two states' parabolas cross 2.2 eV up, which is the classical barrier to capture without light. Any error in HSE06's gap passes into these energies. Stiff modes rule the phonons' mean energy, so the Huang–Rhys factor is a lower bound. The electron is taken from its band's edge, though by this method it first traps itself in this crystal, by 0.78 eV, which would lower the zero-phonon line by as much. In our tests in GaN, this method's emission peaks were 0.15 to 0.9 eV too low.", "At a charge of +4 at least one starting structure didn't settle, or rearranged the whole cell, and is left out. At a charge of 0 or above, the vacancy's holes can bond the anions around it in many ways. So further starting structures brought those anions together, or moved one towards the empty site. The most promising new structures, if any, were also relaxed in r²SCAN, and count where it finds them clearly lower. A still lower one isn't ruled out.", "These further numbers aren't settled. States at a charge of +2 and 0 aren't counted, since this method can't put a further, loosely held hole on the same footing as the trapped first one. If they are counted, then by r²SCAN's own states, at +4, +3, +2, +1, 0, −1 and −2, without the trapped one, the metastable (+3/+2) lies 0.35 eV above the valence-band top, (+1/0) lies 0.59 eV above the valence-band top and (0/−1) lies 1.07 eV above the valence-band top.", "By this method a hole also traps itself in the perfect crystal, by 0.76 eV, so no more than the rest of its depth binds it to the defect. Whether a charge more positive than 0 is stable isn't known, since that turns on an energy that this method can't give.", "These numbers aren't settled, and are only for information. The charges that came out stable are +3, +1, −1 and −2. With the Fermi level at the valence-band top, the formation energy came out at 4.18 eV or less at a charge of 0. A bound isn't a run's energy, but that of the next charge with a weakly bound carrier added. Counted from the valence-band top, the runs put the level (+3/+1) at 0.32 eV and the level (+1/−1) at 0.59 eV.", "O₂ is taken as no richer than at 1000 K and 1 bar, and all else is at 0 K. With the Fermi level less than 3.19 eV below the conduction-band bottom its energy is below zero, so it would form until it had pushed the Fermi level back.", "Only the nearest neighbours are listed, so longer bonds may be left out. HSE06 often makes so wide a gap too narrow, by a few tenths of an eV or, in the widest, by over 2 eV, so levels may lie further from one edge or both than is given, and one just inside the true gap may be missed. The edges' error also passes into the formation energies of charged states, and of those with a shallow or localised carrier."]}, "run_times": {"this_property": ["Our DFT code, r²SCAN single point (32 atoms, 3×3×3 k-mesh): 16 s on 4 vCPUs (AMD EPYC).", "Our DFT code, HSE06 single point with band energies (32 atoms, 3×3×3 k-mesh, bands at 1 k-point): 84 s on 16 vCPUs (AMD EPYC).", "Our DFT code, r²SCAN single point with band energies (32 atoms, 54 k-points, bands at 4 k-points): 10 s on 16 vCPUs (AMD EPYC).", "Our DFT code, r²SCAN DFPT Γ-point phonons, permittivity and Born charges with their ground state (32 atoms, 3×3×3 k-mesh, further k-points of its own for the field's response): 43 s on 16 vCPUs (AMD EPYC).", "pydefect, finite-size charge corrections, 59 runs: 2 to 5 s each on 4 vCPUs, summing to 2.4 min.", "Its runs, timed or not, include those on the perfect crystal, and any on an element, but not those behind its hull of competing phases."]}}